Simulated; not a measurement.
{"formula": "Cu5PdS4", "space_group": "Pmmn", "property": "orbital make-up of the electronic states", "method": {"name": "r²SCAN, with Löwdin's projections of the states", "program": "our DFT code", "known_error": "In our tests on 61 crystals, our DFT code and VASP agreed within 0.05 eV on a centre and 1 point on a share nine times in ten, but another choice of orbitals often changes a share by 10 to 60% of itself, and typically moves a centre by 0.1 eV, or by 0.3 for an early metal's d and 0.7 for a metal's p."}, "notes": ["Our DFT code projects the states on free atoms' orbitals, made orthogonal by Löwdin's method, and our own script averages over energy, so counts and shares are approximate.", "A shell's centre is the mean energy of the middle 80% of its filled states, over all its element's atoms, and its marks are the means around their 10% and 90% points. Its count includes its share of the bonds, so a formally empty shell has one too.", "Energies are from the Fermi level, and states are counted down to −12 eV, or −17 for S 3p. A shell may have gaps between its marks, so its centre is a mean and needn't be a level. Weight in a distant band can pull a mark far out, and the centre too.", "Densities of states are of both spins, and are converged to about 5%, except beside narrow peaks and in dips. Those at the Fermi level are averaged over about 0.1 eV, so beside a steep edge they take in its tail.", "The rest of the states lies in shells that aren't named, such as most elements' outer s, or in no orbital, as between the atoms. Most metals' empty p shells aren't projected on, so their neighbours' counts and shares take in part of that weight."], "values": {"filled_shells": {"Cu 3d": {"electrons_per_atom": 9.7, "centre_eV": -2.58, "lower_mark_eV": -4.3, "upper_mark_eV": -1.4}, "Pd 4d": {"electrons_per_atom": 9.1, "centre_eV": -2.98, "lower_mark_eV": -5.4, "upper_mark_eV": -1.0}, "S 3p": {"electrons_per_atom": 4.8, "centre_eV": -4.31, "lower_mark_eV": -6.5, "upper_mark_eV": -0.8}}, "states_at_the_fermi_level_per_eV_per_atom": 0.48, "mean_states_per_eV_per_atom_in_ranges_from_the_fermi_level": {"−1.5 to 0 eV": 0.76, "−0.3 to 0 eV": 0.51, "0 to 0.3 eV": 0.42, "0 to 1.5 eV": 0.2}, "shares_at_the_fermi_level_percent": {"S 3p": 45, "Cu 3d": 29, "Pd 4d": 18, "the rest": 9}, "states_at_the_fermi_level_per_eV_per_atom_of_its_element": {"Cu 3d": 0.28, "Pd 4d": 0.88, "S 3p": 0.54}}, "structure": {"origin_choice": 2, "cell": {"a": 7.304, "b": 8.234, "c": 5.266}, "sites": [["Cu", "2a", 0.25, 0.25, 0.2386], ["Cu", "8g", 0.0577, 0.5773, 0.2781], ["Pd", "2b", 0.25, 0.75, 0.6357], ["S", "4e", 0.25, 0.0411, 0.5597], ["S", "4f", 0.5139, 0.25, 0.0367]], "relaxed_in": "r²SCAN", "starting_structure": "a calculated one from the Alexandria database"}, "ground_state": {"method": "r²SCAN", "program": "our DFT code", "energy_above_hull_meV_per_atom": 90, "magnetic_order": "none"}, "notes_on_the_results": {"notes": ["Within 1.5 eV of the Fermi level the density of states, per eV and atom and averaged over about 0.1 eV, is highest (1.08) at −1.05 eV. Within 1.5 eV of the Fermi level it is lowest (0.000) at +1.45 eV."]}, "run_times": {"this_property": ["Our DFT code, r²SCAN single point with density of states (20 atoms, 175 k-points, 936-point k-mesh for the density of states): 1.8 min on 16 vCPUs (Intel Xeon)."]}}